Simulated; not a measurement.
{"formula": "Ti2TaTe6", "space_group": "C2/m", "property": "plasma frequency and Fermi velocity", "method": {"name": "r²SCAN+rVV10", "program": "The DFT code and BoltzTraP2 26.3.1", "known_error": "In our tests on 28 metals, its plasma frequencies missed the measured ones by 13% in the median and were mostly too high, most of all in the magnets Fe and FeSn, at 1.7 and 2.6 times the measured."}, "notes": ["BoltzTraP2 interpolated the bands from 5007 irreducible k-points. The sums over the Fermi surface are at 300 K, without spin–orbit coupling. The plasma frequency is Drude's, unscreened. All electrons are taken to have one mean free path λ, which isn't calculated. Correlations that make electrons heavier are left out."], "structure": {"cell": {"a": 14.957, "b": 3.757, "c": 9.361, "beta": 110.21}, "sites": [["Ti", "4i", 0.3333, 0, 0.666], ["Ta", "2a", 0, 0, 0], ["Te", "4i", 0.0261, 0, 0.3091], ["Te", "4i", 0.3071, 0, 0.3593], ["Te", "4i", 0.3571, 0, 0.9736]], "relaxed_in": "r²SCAN+rVV10", "starting_structure": "a calculated one from the Alexandria database"}, "values": {"plasma_frequency_eV": 3.03, "rms_fermi_velocity_1e5_m_per_s": 4.46, "resistivity_times_mean_free_path_1e-16_ohm_m2": 25.2, "lowest_plasma_frequency_eV": 1.2, "highest_plasma_frequency_eV": 3.84, "resistivity_times_mean_free_path_along_best_axis_1e-16_ohm_m2": 16.0, "resistivity_times_mean_free_path_along_worst_axis_1e-16_ohm_m2": 136}, "ground_state": {"method": "r²SCAN+rVV10", "program": "dft", "energy_above_hull_meV_per_atom": 11, "magnetic_order": "none"}, "notes_on_the_results": {"notes": ["The plasma frequency is 3.84 eV at 25° from the normal to the ab plane, 3.36 along b and 1.20 along [10−1], with a root mean square of 3.03. On their own k-mesh, these sums have 0.48 states per eV and atom at the Fermi level.", "The resistivity times λ is 16.0 × 10⁻¹⁶ Ω m² at 25° from the normal to the ab plane, 20.3 along b and 136 along [10−1], with a harmonic mean of 25.2."]}, "run_times": {"this_property": ["r²SCAN+rVV10 single point with band energies, 12 runs (9 atoms, 225 k-points): from 12 s (bands at 86 k-points) to 49 s (bands at 1,669 k-points) on 16 vCPUs (AMD EPYC), summing to 5.4 min.", "BoltzTraP2, band interpolation and Boltzmann transport, 4 runs (9 atoms, 6 bands): from 3 s (86 irreducible k-points) to 23 s (1,812 irreducible k-points) on 4 vCPUs (AMD EPYC), summing to 36 s.", "BoltzTraP2, band interpolation and Boltzmann transport (9 atoms, 6 bands, 5,007 irreducible k-points): 61 s on 32 vCPUs (AMD EPYC).", "Together these used 2.0 vCPU-hours."]}}